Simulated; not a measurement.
{"formula": "K4CuAgAs2", "space_group": "C2/m", "property": "lattice thermal conductivity", "of": {"temperature_K": 600}, "method": {"name": "the phonons' Boltzmann equation with three-phonon, four-phonon and isotope scattering, and wave-like tunnelling between branches, on forces from r²SCAN+rVV10", "program": "The DFT code, phono3py 4.13 and FourPhonon 1.3, with our own scripts for the force constants", "known_error": "In our tests near 300 K, some in PBEsol, crystals that were too anharmonic for this method or had imaginary modes came out at 0.3 to 4 times the measured value."}, "notes": ["Cu and Ag are ordered here on sites with like surroundings, over which a real sample may mix them at random. The conductivity is the ordered model's. Scattering by disorder is left out, so the disordered alloy's may be several times lower, above all where it mixes unlike masses.", "Wavevectors q are in the reciprocal axes of the conventional cell. After ≡ comes the shortest equivalent one.", "The remaining notes are on the crystal's structure and ground state.", "The gap in r²SCAN+rVV10 is typically 20 to 30% too narrow, by our tests."], "caution": "Some of these results are doubtful; see the notes after them.", "values": {"conductivity_W_per_m_K": null}, "structure": {"cell": {"a": 7.716, "b": 9.914, "c": 5.857, "beta": 92.03}, "sites": [["K", "8j", 0.1427, 0.3296, 0.2505], ["Cu", "2a", 0, 0, 0], ["Ag", "2c", 0, 0, 0.5], ["As", "4i", 0.2505, 0, 0.2337]], "relaxed_in": "r²SCAN+rVV10", "starting_structure": "a calculated one from the Open Quantum Materials Database"}, "ground_state": {"method": "r²SCAN+rVV10", "program": "dft", "energy_above_hull_meV_per_atom": 1, "magnetic_order": "none"}, "notes_on_the_results": {"notes": ["The conductivity isn't settled, since in displacements as large as thermal motion's at 600 K the cubic forces are 36.4% of the harmonic ones, and we trust force constants of the lattice at rest only up to 30%. The fitted force constants give no imaginary phonon.", "Its phonons' widths are on average 8.1% of their frequencies, where we trust this perturbation theory only up to 8%. Without four-phonon scattering, whose calculated rates are unsure once they are so high, the mean width would be 5.1%. The solution itself came to 0.74 W/(m K), as a mean over directions. That and the figures below may be far off, and count as no values. In our tests, crystals that were too anharmonic mostly came out at 0.4 to 0.9 times their measured conductivities, but CuI at 4 times. The force constants were fitted to the forces in 178 randomly displaced supercells, with Born charges found by perturbation theory with r²SCAN.", "By direction, the solution came to 0.71 W/(m K) along a, 0.75 along b and 0.76 along c.", "The heat capacity is 1.47 MJ/(m³ K). In displacements as large as classical thermal motion's, the cubic forces are 36% of the harmonic ones. The strongest bonds set that figure, which says little of a loosely held atom. Over all the modes, most of which carry little heat, the phonons' widths are on average 8.1% of their frequencies, and would be 5.1% without four-phonon scattering. Four-phonon collisions make 19% of the scattering of those that carry the heat.", "Half of the heat is carried by phonons below 36 cm⁻¹, and nine tenths below 104, in a spectrum that reaches 276 and whose widest gap runs from 224 to 265. Half is carried by free paths of over 6.5 nm, in modes that hold 1.4% of the heat capacity. Half is carried by phonons that are faster than 2.0 km/s, and half by those that live longer than 2.9 ps. These medians follow whichever modes still carry the heat, so more scattering can raise them.", "By frequency, in steps of 20 cm⁻¹ from zero, the shares of the heat are 23, 33, 23, 4, 6, 5 and 3%, with 3% above 140. By branch, counted from the lowest at each wavevector, the first 6 carry 26, 31, 22, 2, 1 and 1%, and the other 18 together 17%.", "These are the 8 modes with the largest shares of the heat on this mesh of 1,386 wavevectors, each with its number of equivalent wavevectors, its frequency, speed and lifetime, and their joint share: branch 3 at q = (1/9, 0, 0), ×2, 18 cm⁻¹, 3.6 km/s, 16 ps, 1.8%; branch 2 at q = (1/9, 0, 0), ×2, 13 cm⁻¹, 2.7 km/s, 30 ps, 1.8%; branch 1 at q = (1/9, 1/7, 0), ×4, 15 cm⁻¹, 2.5 km/s, 20 ps, 1.8%; branch 2 at q = (0, 0, 1/11), ×2, 14 cm⁻¹, 2.8 km/s, 24 ps, 1.7%; branch 3 at q = (0, 1/7, 0), ×2, 18 cm⁻¹, 3.7 km/s, 14 ps, 1.6%; branch 1 at q = (0, 1/7, 1/11), ×4, 15 cm⁻¹, 2.6 km/s, 14 ps, 1.5%; branch 2 at q = (1/9, 1/7, 0), ×4, 16 cm⁻¹, 2.4 km/s, 16 ps, 1.4%; branch 3 at q = (1/9, 1/7, 0), ×4, 21 cm⁻¹, 3.1 km/s, 9.0 ps, 1.2%. The modes nearest Γ also stand for the longer waves that the mesh misses, so their shares, and those of the lowest frequencies, depend on the mesh. The four-phonon rates are sampled at random, so the lifetime and share of a mode that is scattered mostly that way can be far off.", "It would be 22% higher without four-phonon scattering, the same with one isotope of each element, and the same by relaxation times. Tunnelling between modes gives 23% of it, or 0.17 W/(m K), which is left out of the shares of the heat above. Our own correction for the longest sound waves, which phono3py's mesh samples poorly, gives 8% of the conductivity. In grains of 100 nm, whose walls scatter every phonon, it is 0.67 W/(m K), or 91% as much. That includes 0.17 W/(m K) of tunnelling, which was calculated again with the walls' scattering added to the modes' widths. Of the heat in those grains, tunnelling aside, half is carried below 39 cm⁻¹ and nine tenths below 109, and the lowest three branches carry 76%. With tunnelling, the conductivity within such a grain is 0.63 W/(m K) along a, 0.69 along b and 0.70 along c. Tunnelling isn't calculated again for the mean values without four-phonon scattering and with one isotope of each element, but is held at 0.17 W/(m K).", "By the fitted force constants, the lowest optical mode at Γ is 70 cm⁻¹, moving the atoms mostly along b, with 58% of its kinetic energy on K and 42% on As; and the lowest mode of the waves that double the cell, at the zone-boundary point q = (1, 0, 0) ≡ (0, 1, 0), is 37 cm⁻¹, with 37% of its kinetic energy on As, 32% on Ag, 16% on Cu and 14% on K. Under 40 cm⁻¹ the fit can be off by tens of cm⁻¹, and can hide a weak instability. A mode can be low because its atoms are heavy, so these shares needn't show which atom is held most loosely.", "At 600 K its phonons are strongly damped. Heat then also shifts their frequencies, which is left out, and can change the value by a third or more.", "A separate calculation of its harmonic spectrum, by frozen waves, found no imaginary mode at its own wavevectors."]}, "run_times": {"this_property": ["Drawing of randomly displaced supercells: 1 s on 4 vCPUs (AMD EPYC).", "r²SCAN+rVV10 single point, 144 runs: from 9 s (32 atoms, 2×2×2 k-mesh) to 34 s (24 atoms, 3×3×3 k-mesh) on 16 vCPUs (Intel Xeon), summing to 40 min.", "r²SCAN+rVV10 single point, 38 runs: from 22 s (24 atoms, 2×2×2 k-mesh) to 44 s (32 atoms, 6 k-points) on 4 vCPUs (Intel Xeon), summing to 19 min.", "r²SCAN DFPT permittivity and Born charges with their ground state (8 atoms, 75 k-points, further k-points of its own for the field's response): 62 s on 16 vCPUs (Intel Xeon).", "phono3py and FourPhonon, phonon Boltzmann transport with three-phonon scattering and randomly sampled four-phonon processes, after a fit of force constants to given forces (8 atoms, 1,386 three-phonon q-points): 4.9 min on 16 vCPUs (AMD EPYC).", "Together these used 13 vCPU-hours."]}}